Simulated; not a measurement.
{"formula": "YFe2Si2", "space_group": "I4/mmm", "property": "Bader charges", "method": {"name": "r²SCAN, with Bader's analysis of the density", "program": "our DFT code", "known_error": "In our tests on over 100 crystals, our DFT code's and VASP's mean charges of an element differed by 0.01 e in the median, and by about 0.3 e at most, in perchlorates, where our DFT code's match a calculation with all the electrons."}, "notes": ["A Bader charge is not an oxidation state: in a salt it's usually smaller, and in an alloy it also counts how the atoms share the space.", "Our own script averages the atoms' charges, and gives any maximum of the density on a bond between two like atoms of a non-metal or metalloid to those atoms.", "Electrons between the atoms, as in an electride, count as an atom's unless the density has a maximum there.", "The remaining notes are on the crystal's structure and ground state.", "r²SCAN can give a metal moments that are too large, or that the real one lacks, and can choose the wrong order."], "caution": "The crystal's structure or ground state is in some doubt; see the notes after the results.", "values": {"mean_charges_e": {"Y": 1.68, "Fe": 0.04, "Si": -0.88}, "mean_basin_volumes_Å3": {"Y": 14.4, "Fe": 13.4, "Si": 18.4}}, "structure": {"cell": {"a": 3.863, "c": 10.456}, "sites": [["Y", "2a", 0, 0, 0], ["Fe", "4d", 0, 0.5, 0.25], ["Si", "4e", 0, 0, 0.3857]], "relaxed_in": "r²SCAN", "starting_structure": "a calculated one from the Materials Project"}, "ground_state": {"method": "r²SCAN", "program": "our DFT code", "energy_above_hull_meV_per_atom": 0, "magnetic_order": "ferromagnetic"}, "notes_on_the_results": {"notes": ["The remaining notes are on the crystal's structure and ground state.", "Learned potentials relaxed some other structures of this formula and put them higher, and DFT didn't calculate them, so one may still be lower."]}, "run_times": {"this_property": ["Our DFT code, r²SCAN single point with Bader charges (5 atoms, 1,125 k-points, spin-polarised): 27 s on 4 vCPUs (AMD EPYC)."]}}